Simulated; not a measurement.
{"formula": "Ta2Cu", "space_group": "I4/mmm", "property": "relaxed structure and formation energy", "method": {"name": "r²SCAN", "program": "dft", "known_error": "On alloys and other crystals with few anions or none in our tests, it missed measured formation enthalpies by 0.05 eV per atom and volumes by 1.5% on average. Its competing phases and elements may have used any of our builds. Put on one zero, their energies agreed within 0.13 meV per atom in nine of ten, but about one magnetic run in fifty ended in another state."}, "notes": ["A learned potential took the relaxation's first steps, and DFT finished it. No distortion of lower symmetry was looked for, except any that an order of spins or orbitals brings, so the crystal may be unstable against one.", "The values with spin–orbit coupling rest on a further run, with no atom moved. All the others leave it out.", "The hull is built from a list of measured and predicted phases of these elements, in the same method. Most of those were relaxed by a learned potential and then loosely by DFT, which in a few left the potential's cell as it was.", "In our tests the cohesive energies of 22 transition metals missed by 0.4 eV per atom on average, and a compound carries its elements' errors in proportion.", "The states at the Fermi level are averaged over about 0.1 eV.", "The formation energy is relative to bcc Ta and fcc Cu."], "structure": {"cell": {"a": 2.769, "c": 12.478}, "sites": [["Ta", "4e", 0, 0, 0.3426], ["Cu", "2a", 0, 0, 0]], "relaxed_in": "r²SCAN", "before_relaxation": {"source": "a calculated one from the Alexandria database", "space_group": "I4/mmm", "cell": {"a": 2.78, "c": 12.647}, "sites": [["Ta", "4e", 0, 0, 0.342], ["Cu", "2a", 0, 0, 0]]}}, "values": {"formation_energy_eV_per_atom": 0.073, "energy_above_hull_meV_per_atom": 79, "cohesive_energy_eV_per_atom": 6.53, "band_gap_eV": 0.0, "states_at_fermi_level_per_eV_per_atom": 0.72, "unenhanced_sommerfeld_coefficient_mJ_per_K2_per_mol_of_atoms": 1.7, "density_g_per_cm3": 14.77, "volume_Å3_per_atom": 15.94, "magnetic_order": "none", "formation_energy_with_spin_orbit_eV_per_atom": 0.073, "band_gap_with_spin_orbit_eV": 0.0, "states_at_fermi_level_with_spin_orbit_per_eV_per_atom": 0.73, "dimensions_of_bonding": 3, "is_polar": false, "nearest_neighbours_Å": {"Cu–Cu": 2.77, "Ta–Ta": 2.77}, "neighbours": {"Ta": "8 Ta (4 at 2.77 and 4 at 3.03 Å) and 4 Cu at 2.77 Å [cuboctahedron]", "Cu": "4 Cu at 2.77 Å and 8 Ta at 2.77 Å [cuboctahedron]"}, "lowest_mixture_of_other_formulas": [{"formula": "Ta", "space_group": "P-42_1m", "share_of_atoms": 0.667, "formation_energy_eV_per_atom": -0.01, "lies_below_the_elements_reference": true, "structure_is_from": "the Materials Project"}, {"formula": "Cu", "share_of_atoms": 0.333}], "energy_above_that_mixture_meV_per_atom": 79}, "notes_on_the_results": {"notes": ["Another structure of this formula, one built by analogy with a form of Ta₂Au, in space group P4_2/mnm, lies 26 meV per atom below the crystal. That structure has a formation energy of 0.047 eV per atom and 15.8 Å³ per atom, and is listed with 30 atoms in its primitive cell. On its own mesh of k-points, that structure's gap is zero in r²SCAN.", "No lower state came from starting with parallel or opposed spins."]}, "run_times": {"relaxation_and_ground_state": ["The learned potential PET-MAD, first guess at the structure, which DFT may not use (3 atoms): 15 s on 4 vCPUs (AMD EPYC).", "r²SCAN single point, 11 runs: from 5 s (3 atoms, 243 k-points, spin-polarised) to 20 s (6 atoms, 400 k-points, spin-polarised, light settings) on 4 vCPUs (Intel Xeon), summing to 1.9 min.", "r²SCAN relaxation (3 atoms, 800 k-points, 6 steps): 9 s on 4 vCPUs (Intel Xeon).", "r²SCAN relaxation (3 atoms, 4,608 k-points, 6 steps): 12 s on 16 vCPUs (Intel Xeon).", "r²SCAN single point with band energies (3 atoms, 1,125 k-points, bands at 387 k-points): 8 s on 4 vCPUs (Intel Xeon).", "r²SCAN single point with density of states (3 atoms, 3,087 k-points): 14 s on 4 vCPUs (Intel Xeon).", "r²SCAN+SOC single point with density of states (3 atoms, 3,087 k-points): 8 s on 16 vCPUs (Intel Xeon).", "Together these used 16 vCPU-minutes."]}}